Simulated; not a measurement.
{"formula": "Hf6VZn5", "space_group": "Cmmm", "property": "altermagnetism and spin splitting", "method": {"name": "r²SCAN", "program": "dft", "known_error": "Its classing of a given order agreed with a second analysis for all 137 antiferromagnets in our tests, so it is as sure as the calculated order and structure."}, "notes": ["The values leave out spin–orbit coupling.", "The remaining notes are on the crystal's structure and ground state.", "r²SCAN can give a metal moments that are too large, or that the real one lacks, and can choose the wrong order."], "values": {"is_altermagnet": false, "largest_spin_moment_within_a_sphere_μB": 1.94}, "structure": {"cell": {"a": 4.662, "b": 14.012, "c": 6.559}, "sites": [["Hf", "4k", 0, 0, 0.25], ["Hf", "8n", 0, 0.3326, 0.2477], ["V", "2b", 0.5, 0, 0], ["Zn", "2c", 0.5, 0, 0.5], ["Zn", "4i", 0, 0.1617, 0], ["Zn", "4j", 0, 0.1674, 0.5]], "relaxed_in": "r²SCAN", "starting_structure": "a calculated one from the Alexandria database"}, "ground_state": {"method": "r²SCAN", "program": "dft", "energy_above_hull_meV_per_atom": 15, "magnetic_order": "antiferromagnetic"}, "notes_on_the_results": {"notes": ["In the calculated order, spins are parallel out to 4.66 Å, and opposed in all of the V–V pairs at 6.56 Å and in none at 7.38 Å. The real crystal's pattern can be another.", "It isn't an altermagnet, since a translation takes one spin's atoms to the other's, which makes the two spins' bands the same at every k-point. None of the orders that were searched is one."]}}